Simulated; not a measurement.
{"formula": "K(NH3)2NH2", "space_group": "C222_1", "property": "surface energy and band edges", "of": {"face": "(1 0 0)", "termination": "half a plane of K, with 2 H at 0.55 Å beneath it as cut"}, "method": {"name": "r²SCAN+rVV10 on a slab, with HSE06 for the band edges that are marked so", "program": "dft", "known_error": "In our tests on ten faces, ionisation energies were on average 0.4 eV off in HSE06 and 0.8 in r²SCAN, and up to 1.1 and 1.7 too low (MgO), and seven faces' affinities 0.3 and 0.4 eV off on average, and up to 0.9 and 1.2; the surface energy is untested."}, "notes": ["Layers, chains or molecules can stay where the learned potential left them, with forces under the limit, so the outer atoms' moves are unsure.", "The cut leaves half of one plane on each side, and a face that ends in a whole plane can have very different values.", "The slab is bare and stoichiometric. A learned potential (PET-OMat) chose its cut and starting positions, from which r²SCAN+rVV10 relaxed it, with its middle held. A reconstruction may have been missed.", "The remaining notes are on the crystal's structure and ground state.", "The gap in r²SCAN+rVV10 is typically 20 to 30% too narrow, by our tests."], "structure": {"cell": {"a": 6.699, "b": 9.759, "c": 6.514}, "sites": [["K", "4b", 0, 0.0619, 0.25], ["N", "4a", 0.6783, 0, 0], ["N", "8c", 0.2307, 0.1799, 0.912], ["H", "8c", 0.0818, 0.4968, 0.8783], ["H", "8c", 0.1314, 0.3426, 0.4695], ["H", "8c", 0.2072, 0.2829, 0.9378], ["H", "8c", 0.2438, 0.1649, 0.7574]], "relaxed_in": "r²SCAN+rVV10", "starting_structure": "a calculated one from the Materials Project", "slab": {"atoms": 144, "thickness_A": 20.1, "surface_cell": {"a": 6.51, "b": 9.76, "gamma": 90.0}}}, "values": {"surface_energy_J_per_m2": 0.29, "ionisation_energy_eV": 3.24, "electron_affinity_eV": 0.23, "ionisation_energy_hse06_eV": 3.83, "electron_affinity_hse06_eV": -0.18, "tensile_surface_stress_averaged_over_directions_N_per_m": 0.1, "outer_atoms_move_out_from_slab_middle_A": {"K": -0.3}}, "ground_state": {"method": "r²SCAN+rVV10", "program": "dft", "energy_above_hull_meV_per_atom": 0, "magnetic_order": "none"}, "notes_on_the_results": {"notes": ["The cut breaks 9.4 K–N (2.77 to 3.01 Å) bonds per nm², besides 3.1 K–N (3.27 Å) contacts, for the two new faces together.", "Another cut of this face gives 0.24 J/m²."]}, "run_times": {"this_property": ["The learned potential PET-OMat, first guess at the structure, which DFT may not use (24 atoms): 16 s on 4 vCPUs (Intel Xeon).", "The learned potential PET-OMat, screening and relaxations of candidate slabs, 4 runs: from 4.2 min (at most 128 atoms, 1 face) to 11 min (at most 128 atoms, 12 faces) on 16 vCPUs (AMD EPYC), summing to 27 min.", "r²SCAN+rVV10 relaxation in a fixed cell, 8 runs (cell with vacuum): from 14 s (72 atoms, 9 k-points, 6 steps) to 83 s (96 atoms, 6 k-points, 12 steps) on 16 vCPUs, summing to 5.2 min.", "r²SCAN+rVV10 single point, 12 runs (cell with vacuum): from 8 s (48 atoms, 6 k-points) to 50 s (144 atoms, 12 k-points) on 16 vCPUs, summing to 3.7 min.", "r²SCAN+rVV10 single point, 3 runs (24 atoms): from 17 s (80 k-points) to 19 s (96 k-points) on 4 vCPUs (Intel Xeon), summing to 55 s.", "r²SCAN+rVV10 single point with band energies, 4 runs (cell with vacuum): from 46 s (120 atoms, 12 k-points, bands at 16 k-points) to 64 s (144 atoms, 12 k-points, bands at 14 k-points) on 16 vCPUs (Intel Xeon), summing to 3.7 min.", "r²SCAN+rVV10 single point with band energies, 2 runs (24 atoms, bands at 1 k-point): 13 s (36 k-points) and 13 s (48 k-points) on 4 vCPUs (Intel Xeon).", "HSE06 single point with band energies (24 atoms, 36 k-points, bands at 1 k-point): 18 s on 16 vCPUs (Intel Xeon).", "HSE06 single point, 4 runs (cell with vacuum): from 17 s (48 atoms, 6 k-points) to 94 s (96 atoms, 4 k-points) on 16 vCPUs, summing to 3.3 min.", "Together these used 12 vCPU-hours.", "These runs were for 4 cuts of its faces together."]}}